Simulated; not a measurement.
{"series": "on bare Co(0001): a precursor of Al dissociates at its bond to Me", "what_changes": "the rest of the precursor", "about": "These values are gathered from the members' own records, and the series may have further members that aren't given here. A pair of members is compared in the methods that have both. The methods disagree on it if two put it in opposite orders, each by more than any stated margin, and it's otherwise too close to tell if one is within that margin. Signs are counted likewise. A percentage is null where the mean size is within the margin. Agreement between methods doesn't show that they're right.", "quantities": [{"quantity": "the reaction energy, in eV", "methods_and_checks": ["Plane-wave PAW DFT on slabs in the DFT code, with no zero-point terms. A learned potential proposed the structures, r²SCAN+rVV10 converged them, and any other method is a single point on those. This sort of step missed our check against measurements. Against 10 barriers from the gas to the dissociation of H₂, CH₄ and NH₃ on elemental metals, derived from experiments, r²SCAN+rVV10 was off by 0.34 eV on average (55% of their mean size), and too low in 9. Of 24 differences over 0.3 eV between those cases, r²SCAN+rVV10 had the right sign in 24, and was off by 0.26 eV (35%) on average. Most of the references are for a rigid face, where ours relaxes. That of H₂ on Ru is on the way in from the gas, where ours is a later saddle. No precursor was checked. The methods' agreement is therefore also counted without them."], "members": [{"member": "AlMe₂(OiPr) monomer", "note": "Its own record lists a doubt. Its barrier is out of a deeper well, in which a bond has already changed.", "r²SCAN+rVV10": -2.31, "rev-vdW-DF2": -2.01, "RPBE": -0.33}, {"member": "AlMe₃ monomer", "note": "Its own record lists a doubt.", "r²SCAN+rVV10": -1.94, "rev-vdW-DF2": -1.66, "RPBE": -0.42}], "agreement": {"margin": 0.03, "rev-vdW-DF2 against r²SCAN+rVV10": {"on_each_member's_sign": {"agree": 2, "disagree": 0}, "on_each_pair's_order": {"agree": 1, "disagree": 0}, "mean_difference": 0.29, "mean_absolute_difference_as_percent_of_the_mean_size": 13.6, "mean_absolute_difference_in_changes_between_members_as_percent_of_their_mean_size": 5.4}, "RPBE against r²SCAN+rVV10": {"on_each_member's_sign": {"agree": 2, "disagree": 0}, "on_each_pair's_order": {"agree": 0, "disagree": 1}, "mean_difference": 1.75, "mean_absolute_difference_as_percent_of_the_mean_size": 82.4, "mean_absolute_difference_in_changes_between_members_as_percent_of_their_mean_size": 124.3}}}]}